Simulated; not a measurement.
{"material": "AlN with La on 33.3% of the cation sites, as a (0001) film at -3% biaxial strain", "wanted": "its permittivity, stiffness and piezoelectric constants", "series": ["AlN with 16 X on cation sites, in a cell of 48 formula units, as a film at -3% strain: the element X changes", "AlN with n La on cation sites, in a cell of 48 formula units, as a film at -3% strain: the number n changes", "AlN with 16 La on cation sites, in a cell of 48 formula units, as a film: the strain changes"], "method": "Plane-wave PAW DFT in our DFT code, at 0 K, in a neutral periodic cell of 48 formula units, Al32La16N48, with a smooth cutoff centred at 570 eV (510 in HSE06). Structures were searched with the learned potential PET-MAD, and relaxed on the forces of r²SCAN+rVV10. The cations are in one fixed quasi-random arrangement. The film is a bulk cell with no surfaces, whose plane is held at this strain from the same composition's stress-free wurtzite phase (positive is tensile). Its height is free. Values in r²SCAN, PBEsol and LDA are each relaxed again in that functional, on its own lattice. Gaps are between the last filled and the first empty level on four k-points that include Γ, after a search for lower electronic states, and HSE06's are on the r²SCAN+rVV10 structures. Optical permittivities and Born charges are by perturbation theory, on k-points that our DFT code refines. The ions' harmonic response, the stiffness and the Berry phases are by finite differences on the k-point (¼, ¼, ¼).", "definitions": "Permittivities are relative and at fixed strain, stiffnesses are at fixed field, and piezoelectric constants are the proper ones. All are those of one domain, with no part from moving walls, hopping defects or a change of phase. Axis 3 is c, from a cation to the anion that it bonds along c, and the tensors are averaged about it. d33f = e33/C33 and e31f = e31 − e33·C13/C33 are a clamped film's, kt² = e33²/(e33² + ε₀·ε33·C33), and the sound speed is the longitudinal one at open circuit. Stiffnesses are the slopes of the stress in the strained state, and C13 is that of σ3. The effective polar frequency is that at which one vibration with all the Born charges' strength would give the ions' part of the permittivity. The shifts are means along axis 3, for a field or a strain along it, and linearity is tested only there. Coordinations are Hoppe's effective ones.", "known_errors": ["Mean errors of r²SCAN+rVV10 against measurements at room temperature, with marks that were set beforehand: undoped wurtzites' stiffness, 5% on 15 values (mark 10%); undoped wurtzites' piezoelectric constants, 17% on 6 values (mark 20%); undoped wurtzites' static permittivity, 8% on 5 values (mark 15%); AlScN's stiffness, 5% on 14 values (mark 10%) and 8% on 6 changes with doping (mark 50%); AlScN's piezoelectric constants e, 10% on 11 values (mark 20%) and 22% on 2 changes with doping (mark 50%); AlScN's piezoelectric constants d, 13% on 7 values (mark 30%); d33 in wurtzite alloys other than AlScN, 57% on 4 values (mark 30%), which misses; their gain in d33, 37% on 6 changes with doping (mark 50%); AlN alloys' coupling, 36% on 7 values (mark 30%) and 65% on 2 changes with doping (mark 50%), which misses; AlN alloys' sound speed, 6% on 5 values (mark 7%) and 20% on 3 changes with doping (mark 50%); AlN alloys' static permittivity, 19% on 8 values (mark 20%); wurtzites' optical permittivity, 12% on 11 values (mark 10%) and 37% on 5 changes with doping (mark 50%), which misses.", "For AlN and its alloys alone, the sizes were off by these amounts: static permittivity −35 to +15% (9 values); constants e −13 to +24% (14 values); constants d −22 to +28% (9 values); coupling −4 to +94% (7 values); stiffness −16 to +14% (19 values); optical permittivity −6 to −3% (3 values).", "Most alloys' measured values are films' or resonators', and laboratories differ by up to about half, so that error may not all be the method's. Strained films, GaN's piezoelectric constants and hosts other than AlN, GaN and ZnO weren't checked against measurements.", "Against denser k-meshes, in three alloys, the semilocal permittivities, stiffnesses and e33 moved by 0.2% at most, and the shears' e by under 2%.", "In 8 polar cells VASP, along our DFT code's patterns of shifts, differed on average by 12.6% in the ions' part of ε33, 1.2% in e33 and 0.3% in C33.", "In 12 nitride alloys, the standard deviation between two or three quasi-random arrangements was 0 to 8% in e33, 1 to 12% in d33f and 0 to 5% in ε33."], "doubts": ["Some of these results are doubtful; see the notes after them."], "phases": {"wurtzite": {"static_permittivity_33": {"r²SCAN+rVV10": 18.21, "r²SCAN": 18.59, "PBEsol": 18.83, "LDA": 18.63}, "static_permittivity_11": {"r²SCAN+rVV10": 15.56, "r²SCAN": 15.54, "PBEsol": 16.56, "LDA": 16.43}, "optical_permittivity_33": {"r²SCAN+rVV10": 6.16, "r²SCAN": 6.11, "PBEsol": 6.82, "LDA": 6.79}, "optical_permittivity_11": {"r²SCAN+rVV10": 6.06, "r²SCAN": 6.0, "PBEsol": 6.76, "LDA": 6.74}, "e33_C_per_m2": {"r²SCAN+rVV10": 0.32, "r²SCAN": 0.05, "PBEsol": 0.58, "LDA": 0.68}, "e31_C_per_m2": {"r²SCAN+rVV10": -0.91, "r²SCAN": -0.88, "PBEsol": -0.98, "LDA": -1.04}, "e15_C_per_m2": {"r²SCAN+rVV10": -0.93, "r²SCAN": -0.91, "PBEsol": -0.92, "LDA": -0.95}, "d33f_pm_per_V": {"r²SCAN+rVV10": 1.41, "r²SCAN": 0.27, "PBEsol": 2.43, "LDA": 2.65}, "e31f_C_per_m2": {"r²SCAN+rVV10": -1.06, "r²SCAN": -0.9, "PBEsol": -1.23, "LDA": -1.33}, "thickness_coupling_kt2_percent": {"r²SCAN+rVV10": 0.3, "r²SCAN": 0.0, "PBEsol": 0.8, "LDA": 1.1}, "C33_GPa": {"r²SCAN+rVV10": 226, "r²SCAN": 200, "PBEsol": 239, "LDA": 255}, "C11_GPa": {"r²SCAN+rVV10": 226, "r²SCAN": 226, "PBEsol": 212, "LDA": 222}, "C12_GPa": {"r²SCAN+rVV10": 138, "r²SCAN": 134, "PBEsol": 129, "LDA": 136}, "C13_GPa": {"r²SCAN+rVV10": 107, "r²SCAN": 104, "PBEsol": 103, "LDA": 108}, "C44_GPa": {"r²SCAN+rVV10": 38, "r²SCAN": 37, "PBEsol": 37, "LDA": 38}, "sound_speed_along_c_km_per_s": {"r²SCAN+rVV10": 6.7, "r²SCAN": 6.31, "PBEsol": 6.9, "LDA": 7.04}, "gap_eV": {"r²SCAN+rVV10": 2.29, "r²SCAN": 2.31, "PBEsol": 1.85, "LDA": 1.89, "HSE06": 3.05}, "lattice_constants_A": {"r²SCAN+rVV10": [3.276, 5.544], "r²SCAN": [3.285, 5.556], "PBEsol": [3.275, 5.532], "LDA": [3.247, 5.49]}, "what_explains_them_in_r²SCAN+rVV10": {"c_over_a": 1.692, "mean_u": 0.3725, "least_and_most_buckling_of_a_column_A": [0.3, 0.99], "volume_per_cation_site_A3": 25.77, "density_g_per_cm3": 5.046, "by_element": {"Al": {"coordination": 3.9, "bond_A": 1.909, "bader_charge_e": 2.47, "born_charge_11_33_e": [2.63, 2.78], "shift_against_N_pm_per_MV_per_cm": 0.47, "shift_against_N_pm_per_percent_of_strain": -0.17}, "La": {"coordination": 4.0, "bond_A": 2.359, "bader_charge_e": 1.78, "born_charge_11_33_e": [3.88, 4.0], "shift_against_N_pm_per_MV_per_cm": 0.6, "shift_against_N_pm_per_percent_of_strain": 1.66}, "N": {"coordination": 2.9, "bond_A": 1.934, "bader_charge_e": -2.24, "born_charge_11_33_e": [-3.04, -3.19]}}, "mean_stress_in_the_plane_GPa": -7.5, "effective_polar_frequency_11_33_per_cm": [422, 392], "ions'_part_of_the_permittivity_33": {"linear": 12.05, "between fields of ±1 MV/cm": 12.08}, "with_the_ions_clamped": {"e33_C_per_m2": -0.83, "C33_GPa": 359}, "ions'_part_of_e33_C_per_m2": {"linear": 1.15, "between strains of ±0.5%": 1.09}}}}, "changes": {"from": "AlN with La on 33.3% of the cation sites, as a (0001) film at 0% biaxial strain", "the wurtzite phase's static permittivity along c": {"r²SCAN+rVV10": 0.42, "r²SCAN": 0.57, "PBEsol": 0.12, "LDA": 0.23, "methods_agree_on_the_sign": "yes"}, "the wurtzite phase's e33, in C/m²": {"r²SCAN+rVV10": -0.83, "r²SCAN": -1.03, "PBEsol": -0.72, "LDA": -0.68, "methods_agree_on_the_sign": "yes"}, "the wurtzite phase's d33 with its plane clamped, in pm/V": {"r²SCAN+rVV10": -3.4, "r²SCAN": -4.34, "PBEsol": -3.33, "LDA": -3.09, "methods_agree_on_the_sign": "yes"}, "the wurtzite phase's thickness coupling kt², in %": {"r²SCAN+rVV10": -3.1, "r²SCAN": -3.0, "PBEsol": -3.5, "LDA": -3.5, "methods_agree_on_the_sign": "yes"}, "the wurtzite phase's C33, in GPa": {"r²SCAN+rVV10": -13, "r²SCAN": -34, "PBEsol": 14, "LDA": 17, "methods_agree_on_the_sign": "no"}}, "r²SCAN+rVV10_structure_of_the_wurtzite_phase": {"cell_A": [[9.828, 0.0, 0.0], [0.0, 11.349, 0.0], [0.0, 0.0, 11.088]], "fractional_positions": {"Al": "0.9926 0.0262 0.9781; 0.1661 0.2440 0.9948; 0.9966 0.1511 0.2231; 0.9973 0.0209 0.4976; 0.1433 0.2626 0.5010; 0.9878 0.1700 0.7377; 0.1528 0.4106 0.7526; 0.9965 0.6796 0.2878; 0.1655 0.9366 0.2744; 0.9904 0.5038 0.5271; 0.9818 0.6679 0.7550; 0.1501 0.9187 0.7543; 0.3303 0.1704 0.2612; 0.5112 0.4069 0.2488; 0.5300 0.2538 0.4505; 0.3216 0.4923 0.0114; 0.4891 0.7419 0.9912; 0.5263 0.9225 0.2596; 0.5281 0.7492 0.5057; 0.5113 0.9016 0.7335; 0.8171 0.2441 0.9522; 0.6851 0.1491 0.2597; 0.6929 0.9909 0.4885; 0.8387 0.2491 0.5071; 0.6705 0.1518 0.7080; 0.8314 0.4150 0.7293; 0.6391 0.5022 0.9802; 0.8550 0.9208 0.2633; 0.6913 0.5067 0.5098; 0.8370 0.7534 0.5168; 0.6719 0.6694 0.7340; 0.8404 0.9240 0.7331", "La": "0.1499 0.4005 0.2599; 0.9682 0.4785 0.9973; 0.1077 0.7686 0.0295; 0.1708 0.7713 0.5104; 0.3310 0.9835 0.0202; 0.5178 0.2667 0.0300; 0.3702 0.0244 0.4918; 0.3268 0.1614 0.7452; 0.5301 0.3869 0.7513; 0.3514 0.6720 0.2381; 0.3534 0.4755 0.5047; 0.3401 0.6671 0.7741; 0.6581 0.0094 0.9952; 0.8168 0.3957 0.2712; 0.7879 0.7663 0.9946; 0.6806 0.6654 0.2595", "N": "0.0089 0.9941 0.1766; 0.1647 0.2116 0.1657; 0.9913 0.1801 0.4228; 0.1338 0.4229 0.4653; 0.9994 0.0109 0.6757; 0.1301 0.2588 0.6740; 0.9947 0.1844 0.9182; 0.1776 0.4013 0.9367; 0.9779 0.5371 0.2069; 0.1530 0.7719 0.2576; 0.9775 0.6571 0.4583; 0.1550 0.9656 0.4357; 0.9949 0.5023 0.7070; 0.1334 0.7581 0.7281; 0.9596 0.6585 0.9207; 0.1396 0.9471 0.9195; 0.3500 0.0031 0.2449; 0.5160 0.2344 0.2459; 0.3188 0.2307 0.4217; 0.5697 0.4182 0.4091; 0.3292 0.9567 0.6967; 0.5167 0.2158 0.6213; 0.3295 0.1718 0.9532; 0.4743 0.4373 0.9436; 0.3509 0.4615 0.1826; 0.5264 0.7962 0.1471; 0.3713 0.6753 0.4517; 0.5497 0.8957 0.4253; 0.3163 0.4738 0.7074; 0.5281 0.7530 0.6708; 0.3193 0.6619 0.0009; 0.5065 0.8809 0.9008; 0.6900 0.9952 0.2173; 0.8268 0.2159 0.1466; 0.6944 0.1587 0.4311; 0.8415 0.4126 0.4840; 0.6730 0.9908 0.6669; 0.8285 0.2457 0.6785; 0.6579 0.1764 0.8773; 0.7736 0.4007 0.9013; 0.6463 0.4801 0.1488; 0.8665 0.7692 0.2053; 0.6862 0.6658 0.4665; 0.8563 0.9153 0.4445; 0.6887 0.5151 0.6756; 0.8329 0.7583 0.6934; 0.6212 0.6491 0.9062; 0.8512 0.9448 0.9043"}}, "notes_on_the_results": {"doubts": ["The methods disagree widely on the wurtzite phase's d33 with its plane clamped, in pm/V: from 0.27 to 2.65."]}, "run_times": ["one phase's search with PET-MAD, and its r²SCAN+rVV10 relaxations in our DFT code (96 atoms): 301 s on 4 vCPUs (AMD EPYC).", "one phase's search with PET-MAD, and its r²SCAN+rVV10 relaxations in our DFT code (96 atoms): 223 s on 8 vCPUs (AMD EPYC).", "one phase's r²SCAN+rVV10 relaxations in our DFT code as a clamped film, with starts and steps from PET-MAD (96 atoms): 385 s on 8 vCPUs (Intel Xeon).", "r²SCAN+rVV10 relaxations and responses to fields and strains, for 1 phase, in our DFT code (96 atoms): 871 s on 16 vCPUs (AMD EPYC).", "the phases relaxed again in r²SCAN, in our DFT code, with steps from PET-MAD (96 atoms): 286 s on 8 vCPUs (Intel Xeon).", "r²SCAN relaxations and responses to fields and strains, for 1 phase, in our DFT code (96 atoms): 590 s on 16 vCPUs (AMD EPYC).", "the phases relaxed again in PBEsol, in our DFT code, with steps from PET-MAD (96 atoms): 210 s on 8 vCPUs (Intel Xeon).", "PBEsol relaxations and responses to fields and strains, for 1 phase, in our DFT code (96 atoms): 562 s on 16 vCPUs (Intel Xeon).", "the phases relaxed again in LDA, in our DFT code, with steps from PET-MAD (96 atoms): 314 s on 8 vCPUs (Intel Xeon).", "LDA relaxations and responses to fields and strains, for 1 phase, in our DFT code (96 atoms): 559 s on 16 vCPUs (AMD EPYC).", "HSE06 single points in our DFT code, with a search for lower electronic states (96 atoms): 302 s on 16 vCPUs (AMD EPYC 9755)."]}